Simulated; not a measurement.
{"formula": "Ba2MnGaSe5", "space_group": "Cmc2_1", "property": "magnetic ground state among collinear orders", "method": {"name": "r²SCAN+rVV10", "program": "dft", "known_error": "On metals of V to Ni other than oxides and halides in our tests, it told rightly whether a magnet has a net moment or is an antiferromagnet in 82 of 96, made strong magnets' net moments 14% too large on average, and gave moments to 13 of 22 that have no magnetic order. Its competing phases and elements may have used any of our builds. Put on one zero, their energies agreed within 0.13 meV per atom in nine of ten, but about one magnetic run in fifty ended in another state."}, "notes": ["The moments are spins alone, and a site's is that within a sphere whose radius is about 0.4 of its atom's shortest bond.", "A label such as Se1 counts that element's sites, in the structure's order.", "The polarisation is averaged over about 0.1 eV.", "Without a U, r²SCAN+rVV10 can turn an insulating sulfide or selenide with moments into a metal, as r²SCAN did GaV₄S₈ in our tests, though most such metals had no gap in HSE06 either.", "r²SCAN+rVV10 can give a metal moments that are too large, or that the real one lacks, and can choose the wrong order."], "caution": "Some of these results are doubtful; see the notes after them.", "values": {"magnetic_order": "ferromagnetic", "kind_of_order_is_decided_in_this_method": false, "net_moment_μB_per_formula_unit": 4.0, "magnetisation_T": 0.19, "site_moments_μB": {"Mn": 3.91, "Se1": -0.05, "Se2": -0.03, "Se4": -0.08}, "spin_polarisation_at_fermi_level_percent": 100, "whole_band_gap_of_the_insulating_spin_eV": 1.56, "list_of_orders": [{"order": "parallel spins", "energy_meV_per_magnetic_atom": 0}, {"order": "spins opposed in none of the Mn–Mn pairs at 4.12 Å, half at 7.03 Å and none at 9.40 Å", "energy_meV_per_magnetic_atom": 1.9}, {"order": "spins opposed in none of the Mn–Mn pairs at 4.12 Å, all at 7.03 Å and none at 9.40 Å", "energy_meV_per_magnetic_atom": 3.6}, {"order": "spins opposed in none of the Mn–Mn pairs at 4.12 Å, none at 7.03 Å and all at 9.40 Å", "energy_meV_per_magnetic_atom": 13.0}, {"order": "spins opposed in all of the Mn–Mn pairs at 4.12 Å, half at 7.03 Å and half at 9.40 Å", "energy_meV_per_magnetic_atom": 42}]}, "structure": {"cell": {"a": 4.119, "b": 18.338, "c": 13.066}, "sites": [["Ba", "4a", 0, 0.1206, 0], ["Ba", "4a", 0, 0.1367, 0.3749], ["Mn", "4a", 0, 0.2074, 0.6648], ["Ga", "4a", 0, 0.4349, 0.2564], ["Se", "4a", 0, 0.0612, 0.6487], ["Se", "4a", 0, 0.2926, 0.0419], ["Se", "4a", 0, 0.3097, 0.3126], ["Se", "4a", 0, 0.3419, 0.6836], ["Se", "4a", 0, 0.5036, 0.408]], "relaxed_in": "r²SCAN+rVV10", "starting_structure": "a calculated one from the Alexandria database"}, "ground_state": {"method": "r²SCAN+rVV10", "program": "dft", "energy_above_hull_meV_per_atom": 68}, "notes_on_the_results": {"notes": ["By their coarse meshes of k-points, the list's energies can be several meV off.", "The magnetic order is undecided, since the lowest states are too close to rank with confidence. One of them has opposed spins and no net moment, and the values are for another.", "This is the lowest state found from seven collinear starts. The list's distances and energies, per Mn, are from rougher runs with fewer k-points, on the structure relaxed from parallel spins. With the full k-points, and relaxed only where that promised a gain, the best other state lies 2.5 meV per Mn higher. The list leaves out further states, from +13.6 up.", "It is a half-metal, with its gap in the minority spin."]}}